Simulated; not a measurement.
{"formula": "BP", "space_group": "F-43m", "property": "surface energy and band edges", "of": {"face": "(1 0 0)", "termination": "half a plane of P, with B at 1.13 Å beneath it as cut"}, "method": {"name": "r²SCAN on a slab, with HSE06 for the band edges that are marked so", "program": "dft", "known_error": "In our tests on ten faces, ionisation energies were on average 0.4 eV off in HSE06 and 0.8 in r²SCAN, and up to 1.1 and 1.7 too low (MgO), and seven faces' affinities 0.3 and 0.4 eV off on average, and up to 0.9 and 1.2; the surface energy is untested."}, "notes": ["The band edges given are the crystal's own.", "Broken B–P bonds may be left dangling, and a face that rebonds can have a far lower energy and other band edges.", "The surface stress is rough: in our test on one face of a metal, it went from 0.8 to 1.9 N/m with the mesh and the thickness.", "The cut leaves half of one plane on each side, and a face that ends in a whole plane can have very different values.", "The cut breaks 19.4 B–P (1.96 Å) bonds per nm², for the two new faces together.", "The slab is bare and stoichiometric. A learned potential (PET-OMat) chose its cut and starting positions, from which r²SCAN relaxed it, with its middle held. A reconstruction may have been missed.", "The remaining notes are on the crystal's structure and ground state.", "The gap in r²SCAN is typically 20 to 30% too narrow, by our tests."], "caution": "Some of these results are doubtful; see the notes after them.", "values": {"surface_energy_J_per_m2": 3.37, "ionisation_energy_eV": 5.95, "electron_affinity_eV": 4.54, "ionisation_energy_hse06_eV": 6.32, "electron_affinity_hse06_eV": 4.36, "work_function_eV": 5.42, "gap_at_face_eV": 0.0, "tensile_surface_stress_averaged_over_directions_N_per_m": 1.1, "outer_atoms_move_out_from_slab_middle_A": {"P": 0.25}}, "structure": {"cell": {"a": 4.537}, "sites": [["B", "4a", 0, 0, 0], ["P", "4c", 0.25, 0.25, 0.25]], "relaxed_in": "r²SCAN", "starting_structure": "a measured one from the Crystallography Open Database", "slab": {"atoms": 40, "thickness_A": 22.7, "surface_cell": {"a": 4.54, "b": 4.54, "gamma": 90.0}}}, "ground_state": {"method": "r²SCAN", "program": "dft", "energy_above_hull_meV_per_atom": 0, "magnetic_order": "none"}, "notes_on_the_results": {"notes": ["Relaxing forms new B–B bonds of 2.12 Å.", "The face has states of its own at the Fermi level. Moments or a larger reconstruction could open a gap and lower the energy.", "HSE06 was run on a mesh that is coarse for a slab with no gap, so its band edges are less sure.", "Another cut of this face, which the learned potential puts about as low or lower, wasn't calculated to the end or failed a check."]}, "run_times": {"this_property": ["The learned potential PET-OMat, screening and relaxations of candidate slabs, 4 runs (at most 128 atoms): from 31 s (1 face) to 93 s (7 faces) on 16 vCPUs, summing to 3.4 min.", "r²SCAN relaxation in a fixed cell (20 atoms, 20 k-points, cell with vacuum, 4 steps): 30 s on 4 vCPUs (AMD EPYC).", "r²SCAN relaxation in a fixed cell, 4 runs (cell with vacuum): from 28 s (28 atoms, 35 k-points, 4 steps) to 98 s (40 atoms, 64 k-points, 3 steps) on 16 vCPUs, summing to 4.1 min.", "r²SCAN single point, 12 runs: from 1 s (2 atoms, 490 k-points) to 33 s (4 atoms, 4,176 k-points) on 4 vCPUs, summing to 3.4 min.", "r²SCAN single point, 8 runs: from 18 s (28 atoms, 63 k-points, cell with vacuum) to 3.6 min (60 atoms, 90 k-points, cell with vacuum) on 16 vCPUs, summing to 8.0 min.", "r²SCAN single point with band energies, 2 runs (cell with vacuum): 41 s (28 atoms, 63 k-points, bands at 37 k-points) and 2.4 min (40 atoms, 144 k-points, bands at 28 k-points) on 16 vCPUs (AMD EPYC).", "r²SCAN single point with band energies, 2 runs (2 atoms, bands at 1 k-point): 1 s (9×9×9 k-mesh) and 1 s (7×7×7 k-mesh) on 4 vCPUs (AMD EPYC).", "HSE06 single point with band energies (2 atoms, 9×9×9 k-mesh, bands at 2 k-points): 5 s on 16 vCPUs (Intel Xeon).", "HSE06 single point, 2 runs (cell with vacuum): 46 s (20 atoms, 20 k-points) and 2.5 min (28 atoms, 25 k-points) on 16 vCPUs.", "Together these used 6.1 vCPU-hours.", "These runs were for 5 cuts of its faces together."]}}